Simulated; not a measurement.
{"formula": "FeCo3", "space_group": "Fm-3m", "property": "Bader charges", "method": {"name": "r²SCAN, with Bader's analysis of the density", "program": "our DFT code", "known_error": "In our tests on over 100 crystals, our DFT code's and VASP's mean charges of an element differed by 0.01 e in the median, and by about 0.3 e at most, in perchlorates, where our DFT code's match a calculation with all the electrons."}, "notes": ["Sites are numbered by element in the order of the structure's list, and are given only where an element's atoms differ by 0.05 e or more.", "A Bader charge is not an oxidation state: in a salt it's usually smaller, and in an alloy it also counts how the atoms share the space.", "Our own script averages the atoms' charges, and gives any maximum of the density on a bond between two like atoms of a non-metal or metalloid to those atoms.", "Electrons between the atoms, as in an electride, count as an atom's unless the density has a maximum there.", "The remaining notes are on the crystal's structure and ground state.", "r²SCAN puts the magnetic metals Cr, Fe and Co too low in energy beside many of their compounds, so one that has been made can seem unstable, most of all where that element is among its competing phases.", "r²SCAN can give a metal moments that are too large, or that the real one lacks, and can choose the wrong order."], "values": {"mean_charges_e": {"Fe": 0.25, "Co": -0.08}, "charges_of_unlike_sites_e": {"Co1": -0.02, "Co2": -0.11}, "mean_basin_volumes_Å3": {"Fe": 10.7, "Co": 11.3}}, "structure": {"cell": {"a": 5.634}, "sites": [["Fe", "4a", 0, 0, 0], ["Co", "4b", 0.5, 0.5, 0.5], ["Co", "8c", 0.25, 0.25, 0.25]], "relaxed_in": "r²SCAN", "starting_structure": "an ordered model of a disordered alloy, made by putting other elements into a structure from the Materials Project or the Crystallography Open Database and relaxing it with the learned potential PET-OMat"}, "ground_state": {"method": "r²SCAN", "program": "our DFT code", "energy_above_hull_meV_per_atom": 29, "magnetic_order": "ferromagnetic"}, "run_times": {"this_property": ["Our DFT code, r²SCAN single point with Bader charges (4 atoms, 17×17×17 k-mesh, spin-polarised): 34 s on 4 vCPUs (AMD EPYC)."]}}